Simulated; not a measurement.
{"formula": "Ba3NiRu2O9", "space_group": "P6_3/mmc", "property": "surface energy and band edges", "of": {"face": "(1 0 -1 1)", "terminations": ["half a plane of Ni, with Ba2O6 at 1.22 Å beneath it as cut", "BaO, with half a plane of Ni at 0.35 Å and BaO at 0.71 Å beneath it as cut"]}, "method": {"name": "r²SCAN+U (U = 2.4 eV on Ni) on a slab", "program": "dft", "known_error": "Magnets with a gap are untested, and on ten faces of other crystals ionisation energies were on average 0.8 eV too low in r²SCAN and 0.4 eV off in HSE06, and up to 1.7 and 1.1 too low. No slab in those tests had a U."}, "notes": ["The slab was started in the crystal's magnetic order, and no other was tried at the face.", "The band edges are the crystal's own, and leave out the face's states in the gap, which either side may hold.", "The moments are sizes, for each element's outermost atoms, however deep those lie. Each is within a sphere whose radius is about 0.4 of its atom's shortest bond, so a change in that bond at the face changes the value by that alone.", "The cut isn't flat, but goes round some atoms.", "The cut breaks 25.5 Ba–O (2.87 to 2.98 Å), 4.6 Ni–O (2.07 Å) and 1.2 Ru–O (1.90 Å) bonds per nm², for the two new faces together.", "The slab's two sides differ, so its energy and stress are their means, and any pair of numbers is in the order of the terminations.", "With a U, the d or f electrons at a face may have several states, and no other was sought.", "The slab is bare and stoichiometric. A learned potential (PET-OMat) chose its cut and starting positions, from which r²SCAN+U relaxed it, with its middle held. A reconstruction may have been missed.", "The remaining notes are on the crystal's structure and ground state.", "A non-collinear magnetic order, of which none was calculated, may be lower.", "r²SCAN+U can choose the wrong magnetic order, or give one to a crystal that really has none."], "caution": "Some of these results are doubtful; see the notes after them.", "structure": {"cell": {"a": 5.757, "c": 14.155}, "sites": [["Ba", "2b", 0, 0, 0.25], ["Ba", "4f", "1/3", "2/3", 0.0889], ["Ni", "2a", 0, 0, 0], ["Ru", "4f", "1/3", "2/3", 0.6538], ["O", "6h", 0.5163, 0.0326, 0.25], ["O", "12k", 0.1708, 0.3416, 0.5832]], "relaxed_in": "r²SCAN+U (U = 2.4 eV on Ni)", "starting_structure": "a calculated one from the Materials Project", "slab": {"atoms": 300, "thickness_A": 23.5, "surface_cell": {"a": 11.52, "b": 15.28, "gamma": 79.2}}}, "values": {"mean_surface_energy_J_per_m2": 0.99, "ionisation_energy_eV": [4.6, 3.76], "electron_affinity_eV": [3.31, 2.47], "filled_surface_states_above_valence_top_eV": 0.15, "empty_surface_states_below_conduction_bottom_eV": 0.18, "mean_tensile_surface_stress_averaged_over_directions_N_per_m": 0.6, "outer_atoms_move_out_from_slab_middle_A": [{"Ni": -0.59}, {"O": -0.07, "Ba": -0.24}], "moment_within_spheres_of_topmost_atoms_μB": [{"Ni": 1.47, "Ru": 1.27}, {"Ni": 1.47, "Ru": 1.37}], "their_moment_within_spheres_in_the_crystal_μB": [{"Ni": 1.72, "Ru": 1.41}, {"Ni": 1.72, "Ru": 1.41}]}, "ground_state": {"method": "r²SCAN+U", "program": "dft", "energy_above_hull_meV_per_atom": 0, "magnetic_order": "antiferromagnetic"}, "notes_on_the_results": {"notes": ["A calculation of the band edges in HSE06 failed.", "Another cut of this face, which the learned potential puts about as low or lower, wasn't calculated to the end or failed a check.", "The remaining notes are on the crystal's structure and ground state.", "In its magnetic order, a distortion shifts atoms by up to 0.05 Å, which is averaged out in the structure that is given.", "The crystal has moments on Ru, which has no U, and in our tests on such compounds the gap in r²SCAN+U was typically a third of HSE06's.", "The ground state leaves out spin–orbit coupling, which is strong on Ru, and can change or remove the moments, and with them the order and any gap."]}, "run_times": {"this_property": ["The learned potential PET-OMat, first guess at the structure, which DFT may not use (60 atoms): 10 s on 4 vCPUs (AMD EPYC).", "The learned potential PET-OMat, screening and relaxations of candidate slabs, 5 runs: from 8 s (at most 96 atoms) to 14 min (at most 200 atoms, 9 faces) on 16 vCPUs (AMD EPYC), summing to 22 min.", "r²SCAN+U single point, 16 runs (spin-polarised): from 33 s (60 atoms, 24 k-points) to 15 min (300 atoms, 4 k-points, cell with vacuum) on 16 vCPUs (AMD EPYC), summing to 71 min.", "r²SCAN+U single point, 5 runs (spin-polarised, cell with vacuum): from 14 min (300 atoms, 4 k-points) to 82 min (300 atoms, 20 k-points) on 32 vCPUs, summing to 3.3 h.", "r²SCAN+U relaxation in a fixed cell, 6 runs (spin-polarised, cell with vacuum): from 2.2 min (60 atoms, 6 k-points, 9 steps) to 14 min (180 atoms, 8 k-points, 5 steps) on 16 vCPUs (AMD EPYC), summing to 49 min.", "r²SCAN+U relaxation in a fixed cell, 3 runs (spin-polarised, cell with vacuum): from 17 min (300 atoms, 4 k-points, 6 steps) to 55 min (300 atoms, 12 k-points, 7 steps) on 32 vCPUs, summing to 97 min.", "r²SCAN+U single point with band energies, 2 runs (300 atoms, bands at 14 k-points, spin-polarised, cell with vacuum): 41 min (6 k-points) and 68 min (20 k-points) on 32 vCPUs.", "r²SCAN+U single point with band energies, 3 runs (spin-polarised): from 21 s (60 atoms, 18 k-points, bands at 1 k-point) to 24 min (180 atoms, 10 k-points, bands at 18 k-points, cell with vacuum) on 16 vCPUs (AMD EPYC), summing to 32 min.", "HSE06 single point with band energies (60 atoms, 8 k-points, bands at 3 k-points, spin-polarised): 1.9 min on 32 vCPUs (AMD EPYC).", "HSE06 single point, out of memory (180 atoms, 4 k-points, spin-polarised, cell with vacuum): 2.8 min on 16 vCPUs (AMD EPYC).", "HSE06 single point (60 atoms, 6 k-points, spin-polarised, cell with vacuum): 6.2 min on 16 vCPUs (AMD EPYC).", "HSE06 single point (120 atoms, 6 k-points, spin-polarised, cell with vacuum): 12 min on 32 vCPUs (AMD EPYC).", "Together these used 272 vCPU-hours.", "These runs were for 5 cuts of its faces together."]}}